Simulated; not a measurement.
{"material": "amorphous Si₆₆Al₃₄ oxynitride with 11% N", "nominal_atomic_percent": {"Al": 12.43, "N": 6.98, "O": 56.45, "Si": 24.14}, "how_its_cells_were_made": "The learned potential PET-MAD-S 1.6 cooled 6 melts of about 101 atoms (starting temperature 3900 to 4400 K) at 86 to 97 K/ps, with its pressure corrected to DFT's, to 45% of their starting temperature, and then to 300 K in a few ps. VASP, in r²SCAN+rVV10 without spin, then relaxed each glass's atoms and volume at 0 K. Springs kept the hot anions from pairing. So fast a quench leaves more disorder than a real glass has, and the composition may really crystallise or unmix.", "cell": "Number 1 of 6. One cell's values scatter about the glass's.", "atoms_in_the_cell": {"Al": 13, "N": 7, "O": 57, "Si": 24}, "structure": {"method": "A learned potential's quench, last relaxed in r²SCAN+rVV10 by our DFT code.", "cubic_cell_side_angstrom": 11.012, "positions_angstrom": {"Al": [[4.62, 9.86, 2.41], [0.26, 3.54, 8.23], [1.13, 6.22, 3.64], [1.17, 2.87, 2.81], [5.59, 8.71, 5.02], [4.33, 7.41, 8.12], [4.81, 7.94, 10.91], [1.45, 0.84, 9.11], [8.88, 9.75, 5.55], [0.88, 4.73, 0.27], [1.54, 9.03, 10.18], [7.43, 7.22, 9.22], [7.35, 8.28, 1.13]], "N": [[6.96, 2.77, 9.13], [1.54, 2.15, 7.9], [2.37, 6.24, 5.05], [2.82, 9.65, 2.73], [4.6, 7.99, 6.36], [2.52, 7.15, 7.61], [5.35, 10.19, 4.0]], "O": [[5.54, 1.14, 5.9], [0.18, 5.74, 8.69], [7.4, 8.86, 8.63], [9.74, 8.99, 6.87], [5.54, 7.43, 3.79], [9.62, 3.09, 7.99], [0.37, 1.11, 10.47], [4.82, 4.17, 9.91], [0.3, 3.3, 1.3], [4.21, 3.01, 7.77], [4.83, 8.79, 9.23], [0.0, 2.04, 3.75], [2.56, 4.82, 0.12], [8.58, 6.45, 6.96], [6.55, 5.82, 5.43], [5.9, 10.95, 8.03], [2.11, 10.33, 9.27], [10.95, 6.14, 0.27], [7.16, 9.94, 5.95], [0.31, 3.64, 9.99], [8.96, 6.65, 9.67], [1.76, 4.44, 3.44], [0.7, 9.3, 0.85], [5.52, 8.81, 1.35], [7.9, 1.35, 6.99], [6.86, 1.64, 0.59], [4.65, 0.56, 1.39], [0.74, 10.59, 4.19], [8.08, 7.33, 2.42], [3.12, 0.29, 4.98], [0.24, 8.12, 9.54], [2.57, 2.07, 2.17], [6.6, 7.43, 10.76], [4.77, 1.85, 3.65], [0.08, 6.7, 6.35], [4.1, 6.62, 9.81], [7.44, 4.03, 6.91], [6.23, 10.45, 10.5], [2.93, 3.38, 5.56], [4.93, 3.26, 1.54], [2.92, 8.44, 0.28], [6.59, 5.06, 2.88], [1.7, 7.16, 2.31], [2.17, 8.83, 5.3], [10.3, 8.66, 2.81], [10.4, 6.17, 3.57], [6.33, 6.28, 8.11], [1.61, 4.52, 7.35], [9.0, 7.94, 4.85], [8.79, 9.3, 0.74], [4.69, 1.58, 9.99], [9.28, 0.06, 4.56], [7.16, 4.21, 0.5], [4.45, 4.89, 4.07], [9.14, 2.54, 10.9], [4.91, 5.71, 0.98], [10.25, 0.15, 2.08]], "Si": [[10.52, 6.74, 9.85], [7.57, 2.84, 10.76], [6.68, 0.33, 6.68], [4.0, 5.27, 10.69], [1.2, 6.17, 7.45], [2.96, 4.72, 4.63], [5.19, 2.86, 9.07], [7.18, 5.62, 6.86], [9.4, 7.4, 3.29], [10.72, 2.47, 10.98], [6.15, 9.74, 9.03], [2.67, 3.12, 7.15], [10.55, 0.51, 3.67], [5.76, 5.87, 4.03], [5.94, 4.54, 1.52], [2.04, 8.58, 1.71], [10.16, 9.64, 1.52], [4.7, 0.58, 4.65], [4.15, 2.02, 2.2], [2.97, 7.59, 5.98], [5.62, 0.79, 0.05], [8.06, 2.8, 7.75], [9.68, 7.47, 6.36], [2.25, 10.1, 4.3]]}}, "density": {"method": "The volume that VASP's r²SCAN+rVV10 gave after the learned potential's quench.", "known_error": "It was 4% from the measured density (root mean square) in 45 oxide glasses and dense films.", "g_per_cm3": 2.53}, "thermal_conductivity": {"method": "Calculated by the harmonic theory of Allen and Feldman, in r²SCAN+rVV10 without spin, by our plane-wave PAW DFT code. That relaxed the cell's atoms again at its volume, to 0.003 eV/Å, and found its force constants by perturbation theory, at 500 eV and Γ. They were interpolated to 4×4×4 wavevectors, with the long-ranged forces of the Born charges. A mode's diffusivity sums its couplings to the others by the heat flux, and we gave that sum's delta function a Gaussian's standard deviation of 1.5 meV, which is four spacings of the lower half of the modes. The modes have Bose–Einstein statistics, and the structure is frozen at every temperature. Anharmonicity, the long free paths of sound waves, any electrons' heat and a film's interfaces are left out.", "known_error": "It usually reads low, and it failed its check on films. For about 55 bulk oxide glasses at room temperature, it gave a median 0.8 of the measured value, and 0.65 to 1.1 for eight in ten. About a quarter of those were measured as diffusivities, which we multiplied by our own heat capacities. For 19 oxide and nitride films the median was 0.8 too, but that range was 0.5 to 1.6, and it predicted the changes between one laboratory's films no better than assuming none. In–Zn and In–Ga–Zn oxides read 0.45 to 0.75, and no oxide of Hf or Zr could be checked. Other temperatures are nearly unchecked, and the cold values can be much lower still, as Si₃N₄'s was at 100 K.", "cautions": ["Some of these results are doubtful; see the notes after them."], "at_300_k_w_per_m_k": 0.984, "along_x_y_and_z_at_300_k_w_per_m_k": [1.08, 0.901, 0.968], "by_temperature_w_per_m_k": {"100 K": 0.461, "150 K": 0.66, "200 K": 0.802, "250 K": 0.906, "300 K": 0.984, "400 K": 1.09, "500 K": 1.16, "600 K": 1.2}, "notes_on_the_results": {"cautions": ["In this cell, some interpolated modes away from Γ are imaginary, and are left out.", "In this cell, halving or doubling the Gaussian changes the value at 100 K by 12%."]}}, "dielectric_response": {"method": "Perturbation theory in r²SCAN+rVV10 by our DFT code, on a shifted 2×2×2 mesh, with the ions' part from the harmonic modes at Γ. One soft mode can dominate that part in a cell.", "known_error": "These weren't themselves checked against measurements. In 356 oxide cells both constants were a median 2% above those of a method in VASP, whose static constant erred by about 25% against measured oxides. That one was 1.6 to 1.8 times too high for five of nine films with much La or Zr, and only 0.4 to 0.6 of the four highest measured constants, those of Nb₂O₅, SrTa₂O₆, LaLuO₃ and a bismuth borate.", "electronic_dielectric_constant": 2.5, "static_dielectric_constant": 5.8, "mean_born_charges_e": {"Al": 2.67, "N": -1.99, "O": -1.7, "Si": 3.17}}, "run_times": ["r²SCAN+rVV10 relaxation, perturbation theory with a field and Allen–Feldman sums in our DFT code (101 atoms): 426 s on 16 vCPUs (AMD EPYC)."]}